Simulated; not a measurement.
{"formula": "NiC2N4H2", "space_group": "Pnnm", "property": "Bader charges", "method": {"name": "r²SCAN, with Bader's analysis of the density", "program": "our DFT code", "known_error": "In our tests on over 100 crystals, our DFT code's and VASP's mean charges of an element differed by 0.01 e in the median, and by about 0.3 e at most, in perchlorates, where our DFT code's match a calculation with all the electrons."}, "notes": ["Sites are numbered by element in the order of the structure's list, and are given only where an element's atoms differ by 0.05 e or more.", "A Bader charge is not an oxidation state: in a salt it's usually smaller, and in an alloy it also counts how the atoms share the space.", "Our own script averages the atoms' charges, and gives any maximum of the density on a bond between two like atoms of a non-metal or metalloid to those atoms.", "The remaining notes are on the crystal's structure and ground state.", "r²SCAN can choose the wrong magnetic order, or give one to a crystal that really has none."], "caution": "The crystal's structure or ground state is in some doubt; see the notes after the results.", "values": {"mean_charges_e": {"Ni": 1.27, "C": 1.72, "N": -1.4, "H": 0.44}, "charges_of_unlike_sites_e": {"N1": -1.45, "N2": -1.35}, "mean_basin_volumes_Å3": {"Ni": 9.1, "C": 6.9, "N": 15.2, "H": 3.4}}, "structure": {"cell": {"a": 6.504, "b": 8.609, "c": 3.238}, "sites": [["Ni", "2a", 0, 0, 0], ["C", "4g", 0.174, 0.3418, 0], ["N", "4g", 0.0847, 0.224, 0], ["N", "4g", 0.2844, 0.4675, 0], ["H", "4g", 0.1971, 0.5656, 0]], "relaxed_in": "r²SCAN", "starting_structure": "a measured one from the Crystallography Open Database"}, "ground_state": {"method": "r²SCAN", "program": "our DFT code", "energy_above_hull_meV_per_atom": 148, "magnetic_order": "ferromagnetic"}, "notes_on_the_results": {"notes": ["The remaining notes are on the crystal's structure and ground state.", "Without a U, the gap in r²SCAN of a compound with moments on an open d shell can be several times too narrow."]}, "run_times": {"this_property": ["Our DFT code, r²SCAN single point with Bader charges (18 atoms, 256 k-points, spin-polarised): 25 s on 16 vCPUs (AMD EPYC)."]}}